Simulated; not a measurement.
{"formula": "K2Pb2Ti2O7", "space_group": "P-3", "property": "refractive index and optical absorption", "method": {"name": "r²SCAN by independent particles, moved to HSE06's gap, without excitons, local fields, phonons or spin–orbit coupling", "program": "dft", "known_error": "In our tests on 54 crystals with direct gaps over 1.2 eV, it missed the refractive index measured below the gap by 3% on average, while Abbe numbers were about a quarter too high, and absorption near the edge was often only half the measured."}, "notes": ["If p, d or f levels of Pb form a band edge, spin–orbit coupling mixes them, which can shrink the spread between polarisations.", "The onsets share the error of HSE06's gap. In our tests on 35 oxides of early transition metals to which it gave over 4 eV, HSE06's gap was always wider than the measured one, mostly an edge of absorption, by 1.0 eV on average.", "The remaining notes are on the crystal's structure and ground state.", "In a wide-gap oxide of Ti, V, Nb, Ta, Mo or W, the gap in r²SCAN is typically 0 to 15% below the measured edge of absorption, by our tests.", "With spin–orbit coupling a gap in r²SCAN is usually too narrow, so it needn't be nearer the real one than the gap without."], "caution": "Some of these results are doubtful; see the notes after them.", "structure": {"cell": {"a": 5.921, "c": 8.058}, "sites": [["K", "2d", "1/3", "2/3", 0.4255], ["Pb", "2d", "1/3", "2/3", 0.8675], ["Ti", "2c", 0, 0, 0.2293], ["O", "1a", 0, 0, 0], ["O", "6g", 0.1094, 0.33, 0.7029]], "relaxed_in": "r²SCAN", "starting_structure": "a calculated one, made by putting other elements into a structure from the Materials Project or the Crystallography Open Database and relaxing it with the learned potential PET-OMat"}, "values": {"refractive_index_at_long_wavelengths": 1.93, "electronic_permittivity": 3.74, "refractive_index_at_589_nm": 1.99, "refractive_index_at_589_nm_by_polarisation": {"across c": 2.03, "along c": 1.92}, "birefringence_at_long_wavelengths": 0.091, "birefringence_at_589_nm": 0.107, "abbe_number": 22, "onset_of_direct_absorption_at_1_per_μm_eV": 4.46, "onset_above_band_gap_eV": 0.37, "onset_of_direct_absorption_at_10_per_μm_eV": 4.63, "direct_absorption_at_589_nm_per_μm": 0, "efficiency_of_an_ideal_solar_cell_0.5_μm_thick_by_direct_absorption_percent": 0.0}, "ground_state": {"method": "r²SCAN", "program": "dft", "energy_above_hull_meV_per_atom": 0, "magnetic_order": "none"}, "notes_on_the_results": {"notes": ["Every transition is moved up by 0.68 eV, which makes the least direct gap 4.46 eV, as in HSE06. The band gap in HSE06 is 4.09 eV, and without phonons nothing is absorbed between the two.", "The transition across r²SCAN's least direct gap, at Γ, is allowed: its Kane energy 2|p|²/m is 3.55 eV, as a mean over polarisations (5.3 across c and 0.00 along c). That is summed over the 2 transitions within about 0.03 eV of the lowest.", "Some polarisation reaches 1 per μm at 4.46 eV, and at 4.84 eV all of them do, a spread of 0.38 eV. By axis, it is first reached at 4.46 eV across c and 4.84 eV along c.", "Up to 11 eV, the mean ε₂, smoothed by 0.1 eV, has peaks of 3.5 at 5.0 eV, 5.4 at 6.7 eV and 5.7 at 7.4 eV.", "Spin–orbit coupling, which is left out, narrows the least direct gap by 0.34 eV, and may move the onsets by as much."]}, "run_times": {"this_property": ["HSE06 single point with band energies (13 atoms, 24 k-points, bands at 2 k-points): 15 s on 16 vCPUs (Intel Xeon).", "r²SCAN single point with independent-particle optics, 2 runs (13 atoms, 81 k-points): 7 s (1 k-point for the optics, 37 empty bands) and 7.9 min (59 empty bands, k·p interpolation between the k-points) on 4 vCPUs.", "Together these used 36 vCPU-minutes."]}}